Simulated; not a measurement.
{"formula": "CaGe2O5", "space_group": "C2/c", "property": "point defect", "of": {"defect": "F on O's site", "site": ["O", "4e", 0, 0.0689, 0.25]}, "method": {"name": "HSE06 supercell at one k-point, with the atoms held where r²SCAN left them after a search in PBEsol, and corrected for its size", "program": "VASP 6.6.1, with our DFT code for the band gap and the permittivities, and pydefect 0.10.1 for the correction"}, "notes": ["Charges from +1 to −1 were calculated, in a supercell of 80 atoms whose images lie 9.8 Å apart. There, at one mean-value k-point, away from Γ, VASP relaxed twelve defect structures with PBEsol, and then, with r²SCAN, the best at each charge that the defect held. A relaxation stops, often at its first step in the second functional, once it is predicted to gain under 4 meV more in the first or 8 meV in the second, and that gain is counted. One that runs out of steps may have up to 50 meV left. The size correction (after Kumagai and Oba) uses a static permittivity of 10.7 to 12.2 by axis. Of three sites it is on the one that is lowest at a charge of +1, by 0.40 and 0.84 eV in PBEsol. Its other charges were started only there, and on another site its levels may differ.", "Only the nearest neighbours are listed, so longer bonds may be left out.", "The remaining notes are on the crystal's structure and ground state.", "A measured crystal that otherwise matches it is reported with a distortion to a lower symmetry, which the calculated one lacks.", "The gap in r²SCAN is typically 20 to 30% too narrow, by our tests."], "caution": "Some of these results are doubtful; see the notes after them.", "structure": {"cell": {"a": 6.558, "b": 8.786, "c": 6.887, "beta": 113.21}, "sites": [["Ca", "4e", 0, 0.3291, 0.25], ["Ge", "4a", 0, 0, 0], ["Ge", "4e", 0, 0.685, 0.25], ["O", "4e", 0, 0.0689, 0.25], ["O", "8f", 0.1055, 0.202, 0.6017], ["O", "8f", 0.1934, 0.44, 0.9267]], "relaxed_in": "r²SCAN", "starting_structure": "a calculated one from the Materials Project"}, "values": {"host_band_gap_eV": 4.63, "stable_charges": null, "transition_levels": [{"charges": "+1/-1", "above_valence_band_eV": null, "below_conduction_band_eV": null}]}, "ground_state": {"method": "r²SCAN", "program": "our DFT code", "energy_above_hull_meV_per_atom": 0, "magnetic_order": "none"}, "notes_on_the_results": {"notes": ["VASP then ran HSE06 on three of the defect's structures and on the perfect cell, with the atoms held. Those are the states that were stable in r²SCAN or might become so, and the hybrid hasn't tested any other charge. The valence-band top is the perfect cell's highest level, moved by r²SCAN's step from its k-point to the true top, and the gap of 4.6 eV is HSE06's by our DFT code.", "As the Fermi level rises through the gap, the defect's charge seems to go from +1 to −1. (+1/−1) isn't settled: at a charge of 0, the study in r²SCAN, with self-interaction taken out, traps its electron, and the hybrid binds it less than that study does, and by under 0.6 eV if at all, on a structure from that study. Whatever that state's energy, the charges +1 and −1 cross 4.52 eV above the valence-band top and 0.11 eV below the conduction-band bottom, so the donor level is at least that deep. The charge of −1 may not be stable at all, since the state at a charge of 0 may lie lower.", "Counting from the valence-band top, the study from r²SCAN's energies, in the same gap, has (+1/0) at 4.32 eV; (0/−1) unsettled at 4.62 eV. That study's energy at a charge of 0 isn't plain r²SCAN's, whose self-interaction tends to spread a carrier. The trapped electron's energy is taken from its orbital, as calculated in the same structure without that carrier. Not all of that study's levels are settled.", "At a charge of +1, it has 2 Ge at 1.97 Å and 1 Ca at 2.37 Å, where O had 2 Ge at 1.82 Å and 1 Ca at 2.29 Å. At a charge of −1, it has 1 Ge at 1.82 Å and 1 Ca at 2.25 Å, where O had 2 Ge at 1.82 Å and 1 Ca at 2.29 Å (of which 1 Ge is now 2.39 Å away), and lies 0.6 Å off the site.", "With self-interaction taken out, the study in r²SCAN traps an electron 0.31 eV from the conduction-band bottom, at a charge of 0. Methods can differ by half an eV or more on such a carrier, even on one structure.", "At a charge of −1 the extra electrons spread widely from each of the search's usual starting structures that settled in PBEsol, whose conduction band lies too low. So three distorted starting structures were relaxed again at a k-point where that band lies 0.90 eV higher. The lowest structure that kept those electrons localised was relaxed in r²SCAN at the usual k-point, and kept them there too.", "These further numbers aren't settled. A state at a charge of 0 isn't counted, since a carrier is bound less than in r²SCAN with its self-interaction taken out. If it is counted, then by HSE06's own states, at +1, 0 and −1, (+1/0) lies 0.22 eV inside the conduction band.", "HSE06 often makes so wide a gap too narrow, by a few tenths of an eV or, in the widest, by over 2 eV, so levels may lie further from one edge or both than is given, and one just inside the true gap may be missed.", "Another form of this crystal is 2 meV per atom lower, so this one may be unstable to a distortion that this supercell can't hold."], "on_the_method": {"known_error": "Twenty donors' levels were 0.13 eV from measured ones on average, but the eight deeper than 0.1 eV were 0.3 off and the worst 1.2."}}, "run_times": {"this_property": ["Our DFT code, r²SCAN single point (16 atoms, 48 k-points): 11 s on 4 vCPUs (Intel Xeon).", "Our DFT code, HSE06 single point with band energies (16 atoms, 30 k-points, bands at 1 k-point): 35 s on 16 vCPUs (Intel Xeon).", "Our DFT code, r²SCAN single point with band energies (16 atoms, 135 k-points, bands at 4 k-points): 22 s on 4 vCPUs (Intel Xeon).", "Our DFT code, r²SCAN DFPT Γ-point phonons, permittivity and Born charges with their ground state (16 atoms, 48 k-points, further k-points of its own for the field's response): 35 s on 16 vCPUs (AMD EPYC).", "pydefect, finite-size charge corrections, 17 runs: 1 to 3 s each on 4 vCPUs (AMD EPYC), summing to 34 s.", "Its runs, timed or not, include those on the perfect crystal, and the semilocal search for the defect's structures."]}}